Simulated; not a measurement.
{"formula": "BaO", "space_group": "P6_3/mmc", "property": "relaxed structure and formation energy", "method": {"name": "r²SCAN+rVV10", "program": "dft", "known_error": "On compounds with a large volume per atom in our tests, it missed measured formation enthalpies by 0.06 eV per atom and volumes by 1.7% on average. Its competing phases and elements may have used any of our builds. Put on one zero, their energies agreed within 0.13 meV per atom in nine of ten, but about one magnetic run in fifty ended in another state."}, "notes": ["The hull is built from a list of measured and predicted phases of these elements, in the same method. Most of those were relaxed by a learned potential and then loosely by DFT, which in a few left the potential's cell as it was.", "The formation energy is relative to bcc Ba and O₂ molecules.", "The gap in r²SCAN+rVV10 is typically 20 to 30% too narrow, by our tests."], "structure": {"cell": {"a": 4.519, "c": 5.552}, "sites": [["Ba", "2c", "1/3", "2/3", 0.25], ["O", "2d", "1/3", "2/3", 0.75]], "relaxed_in": "r²SCAN+rVV10", "before_relaxation": {"source": "a calculated one from the Materials Project", "space_group": "P6_3mc", "cell": {"a": 4.361, "c": 6.606}, "sites": [["Ba", "2b", "1/3", "2/3", 0], ["O", "2b", "1/3", "2/3", 0.3951]]}}, "values": {"formation_energy_eV_per_atom": -2.762, "energy_above_hull_meV_per_atom": 69, "cohesive_energy_eV_per_atom": 5.3, "band_gap_eV": 2.39, "gap_is_direct": true, "least_direct_gap_eV": 2.39, "density_g_per_cm3": 5.19, "volume_Å3_per_atom": 24.55, "magnetic_order": "none", "dimensions_of_bonding": 3, "is_polar": false, "nearest_neighbours_Å": {"Ba–O": 2.61}, "neighbours": {"Ba": "5 O (3 at 2.61 and 2 at 2.78 Å) [BaO₅ trigonal bipyramid]", "O": "5 Ba (3 at 2.61 and 2 at 2.78 Å)"}, "shortest_distances_of_other_pairs_Å": {"Ba–Ba": 3.81}, "lowest_mixture_of_other_formulas": [{"formula": "Ba4O3", "space_group": "R-3m", "share_of_atoms": 0.7, "formation_energy_eV_per_atom": -2.382, "structure_is_from": "Alexandria"}, {"formula": "BaO2", "space_group": "I4/mmm", "share_of_atoms": 0.3, "formation_energy_eV_per_atom": -2.167, "structure_is_from": "the Materials Project"}], "energy_above_that_mixture_meV_per_atom": -444}, "measured": ["Measured on BaO (Fm-3m): band gap 3.9 eV.", "Measured on BaO (Fm-3m): band gap 4.2 eV (single crystal).", "Measured on BaO (Fm-3m): band gap 3.95 eV.", "Measured on BaO (Fm-3m): cohesive energy 983 kJ/mol (298.15 K, enthalpy of atomisation at 298 K).", "Measured on BaO (Fm-3m): cohesive energy 5.09 eV per atom.", "Measured on BaO (Fm-3m): cohesive energy 983 kJ/mol, or 5.09 eV per atom (298 K, standard enthalpy of atomisation).", "Measured on BaO (Fm-3m): density 5.992 g/cm³.", "Measured on BaO (halite type, Fm-3m): density 6.02 g/cm³.", "Measured on BaO (Fm-3m): formation enthalpy -553.5 kJ/mol.", "Measured on BaO (rock-salt, Fm-3m): formation enthalpy -133.4 kcal/mol, or -2.892 eV/atom (298 K).", "Measured on BaO (Fm-3m): formation enthalpy -548 kJ/mol, or -2.84 eV/atom (quoted experimental value).", "Measured on BaO (NaCl type, Fm-3m): smallest direct gap 3.98 eV (single crystal, 2 K, direct gap at X point)."], "notes_on_the_results": {"notes": ["DFT reaches this structure both by itself and after a learned potential has taken the relaxation's first steps. No distortion of lower symmetry was looked for, except any that an order of spins or orbitals brings, so the crystal may be unstable against one.", "The crystal's relaxation began in space group P6_3mc with 4 atoms in the primitive cell, and ended within 0.03 Å of the higher symmetry of space group P6_3/mmc.", "Through its 5 O, Ba shares edges with 6 Ba, and corners with 8 Ba (Ba–O–Ba 120 to 180°).", "The crystal lies 69 meV per atom above another structure of this formula, a measured one (COD 9008599) in space group Fm-3m. That structure has a formation energy of −2.831 eV per atom and 21.0 Å³ per atom, and is listed with 2 atoms in its primitive cell. On its own mesh of k-points, that structure's gap is 2.3 eV in r²SCAN+rVV10.", "No moments survive from a start with parallel spins.", "The band gap is direct, at Γ."]}, "run_times": {"relaxation_and_ground_state": ["r²SCAN+rVV10 single point, 2 runs (4 atoms, spin-polarised): 4 s (100 k-points) and 6 s (108 k-points) on 4 vCPUs (AMD EPYC).", "r²SCAN+rVV10 relaxation, 5 runs (4 atoms): from 5 s (100 k-points, 5 steps) to 13 s (448 k-points, 4 steps) on 4 vCPUs (AMD EPYC), summing to 34 s.", "r²SCAN+rVV10 single point with band energies, 2 runs (4 atoms, 100 k-points): 3 s (bands at 6 k-points) and 11 s (bands at 72 k-points) on 4 vCPUs (AMD EPYC).", "Together these used 3.9 vCPU-minutes."]}}